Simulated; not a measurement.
{"title": "SiH₂Br₂(g) → SiH₂Br* + Br*, at the two atoms of one dimer (bare Ge and bare Ge) on otherwise H-covered Ge(001)-2×1", "sort": "dissociative adsorption", "process": "epitaxy on Ge from the vapour, or its doping, pretreatment or contamination", "equation": "SiH₂Br₂(g) → SiH₂Br* + Br*", "surface": "H-covered Ge(001)-2×1: rows of dimers, eight to a cell. Each dangling bond bears H, except at the reacting site. The site is the two atoms of one dimer (Ge and Ge), which are bare. What it costs to uncover a site isn't counted. In the equation, * marks a group on the surface.", "molecules": ["dibromosilane"], "series": [{"series": "dissociative adsorption, as the reaction changes (crystal: Ge; face: (001)-2×1; cover of the other sites: H; at the two atoms of one dimer (bare Ge and bare Ge))", "what_changes": "the reaction", "here": "SiH₂Br₂(g) → SiH₂Br* + Br*"}, {"series": "dissociative adsorption, as the crystal changes (reaction: SiH₂Br₂(g) → SiH₂Br* + Br*; face: (001)-2×1; cover of the other sites: H; site: the two atoms of one dimer)", "what_changes": "the crystal", "here": "Ge, at the two atoms of one dimer (bare Ge and bare Ge)"}, {"series": "dissociative adsorption, as the face changes (reaction: SiH₂Br₂(g) → SiH₂Br* + Br*; crystal: Ge; cover of the other sites: H)", "what_changes": "the face", "here": "(001)-2×1, at the two atoms of one dimer (bare Ge and bare Ge)"}], "method": {"slab": "The slab has 7 atomic layers, and was built at the bulk's r²SCAN+rVV10 lattice constants. Its lowest two layers are held, as is the underside's ending of H. The top's reconstruction and cover were chosen, and weren't tested against others. For this record DFT relaxed all but the 64 held atoms of the slab's 158 (Ge₁₁₂H₄₆), in a periodic cell of 16.00 by 16.00 Å at 90° (2.56 nm²) that is 27.5 Å high.", "dft": "Plane-wave PAW DFT in our DFT code, with a cutoff of 510 eV (around which the plane waves fade out), the single k-point (0.25, 0.25), Gaussian smearing of 0.02 eV and a dipole correction. Each gas is one molecule in a box, at the same cutoff. Structures were converged on r²SCAN+rVV10's own forces, to 0.03 eV/Å unless a doubt says otherwise, by our optimiser, in which a learned potential only chooses the next point. Each energy is then a single point with a search for lower electronic states, magnetic ones included. The values in HSE06-D3(BJ), rev-vdW-DF2 and RPBE are such single points on r²SCAN+rVV10's structures, and not those methods' own minima or saddles. RPBE has no dispersion term, so can put a state that dispersion binds, as it does a large adsorbed molecule, far too high.", "search": "Paths were searched with the potential PET-MAD (PET-MAD-S 1.6, learned from r²SCAN without spin), with D3(BJ) added. From 2 choices of reacting atoms it relaxed 112 poses with the bonds half made, tried to climb from 18 of them to saddles, and drove the bonds from 10 other starts, and found 10 paths, repeats included. 5 of the lowest paths were then tried in DFT. The record gives one that runs downhill from the gas if there is one, and otherwise the lowest, preferring those without side reactions. Each saddle has a negative curvature in DFT, and was followed down on both sides. A lower path, or another reaction altogether, may exist. Any barrier between the gas and the path's start wasn't searched for in DFT.", "clusters": "A value “on a cluster” is the slab's in HSE06-D3(BJ), plus the named method's less HSE06-D3(BJ)'s on H14Br2Ge9Si, which is cut from each structure around the reacting atoms, with H on its 12 cut bonds. A gas is its own cluster. Those runs are our DFT code's, all-electron and scalar-relativistic, with the functionals in x2c-TZVPPall with added diffuse functions, and with no counterpoise correction. Whatever the cluster leaves out, such as most of a molecule's binding by dispersion, stays the hybrid's. As a test of the cut, the change from r²SCAN+rVV10 to HSE06-D3(BJ) in the barrier differs by 0.01 eV between cluster and slab, or 3% of that value.", "zero_point_terms": "They are harmonic, from the vibrations of 11 atoms at and around the reacting bonds, with all the others held. Each is for r²SCAN+rVV10's own states, and needn't suit a method whose value is between others.", "warnings": "The optimiser's points go through the program's interface for dynamics, which can warn of a trajectory's energy whenever the search jumps to an unrelated structure. A real change of electronic state at a given structure shows against its single point, and is then listed as a doubt."}, "known_errors": ["This sort of step missed our check against measurements. Against 3 measured activation energies of hydrides' and HCl's sticking on Si(001) and Ge(001), with zero-point terms added and the lowest of our mechanisms for each, r²SCAN+rVV10 was off by 0.33 eV on average (98% of their mean size), and too low in each. On the same structures the error was 0.26 eV (77%) in HSE06-D3(BJ), 0.21 eV (62%) in rev-vdW-DF2, 0.19 eV (57%) in RPBE. An apparent activation energy of sticking is only a rough measure of the saddle's energy from the gas.", "In 94 random steps of this kind, a second search with two to four times the tries found a path more than 0.1 eV lower, or one with no barrier, in 6, where barriers averaged 1.0 eV. Six slower ones hadn't ended, and neither search can find a mechanism that wasn't among its routes.", "On our structures, mostly of non-metals, VASP's single points repeated 133 of r²SCAN+rVV10's barriers to 0.008 eV on average (1% of their mean size), and 159 reaction energies to 0.012 eV (1%). A finer k-mesh moved such values by under 0.01 eV on average (under 1%), and by 0.17 eV at most.", "Energies are electronic ones, extrapolated to no smearing, with no zero-point, thermal or entropy terms and no spin–orbit coupling. They hold for this slab and coverage, and the slab's size wasn't varied for this case."], "doubts": ["Some of these results are doubtful; see the notes after them."], "reacting_bonds": {"site_and_mechanism": "SiH₂Br goes to a surface Ge atom and Br to the other", "bonds_to_form": ["Si159–Ge11", "Br160–Ge12"], "bonds_to_break": ["Si159–Br160"]}, "outcome": "One saddle was found on the path.", "values": [{"quantity": "barrier", "definition": "The energy of the saddle less that of the path's start.", "eV": {"r²SCAN+rVV10": 0.16, "HSE06-D3(BJ)": 0.16, "rev-vdW-DF2": 0.26, "RPBE": 0.29, "ωB97M-V on a cluster": 0.29}, "agreement": "The slab's 3 methods with dispersion span 0.10 eV, or 62% of r²SCAN+rVV10's value.", "zero_point_term_to_add_eV": {"r²SCAN+rVV10": -0.01}}, {"quantity": "saddle's energy from the gas", "definition": "The energy of the saddle less that of the reactants apart. It's negative where the saddle lies below the gas's level.", "eV": {"r²SCAN+rVV10": -0.32, "HSE06-D3(BJ)": -0.46, "rev-vdW-DF2": -0.18, "RPBE": 0.33, "ωB97M-V on a cluster": -0.3}, "agreement": "The slab's 3 methods with dispersion agree on the sign, and span 0.28 eV, or 88% of r²SCAN+rVV10's value. RPBE, without dispersion, has the opposite sign to r²SCAN+rVV10.", "zero_point_term_to_add_eV": {"r²SCAN+rVV10": 0.0}}, {"quantity": "reverse barrier", "definition": "The energy of the saddle less that of the path's end.", "eV": {"r²SCAN+rVV10": 1.45, "HSE06-D3(BJ)": 1.52, "rev-vdW-DF2": 1.28, "RPBE": 1.23, "ωB97M-V on a cluster": 1.57}, "agreement": "The slab's 3 methods with dispersion span 0.24 eV, or 17% of r²SCAN+rVV10's value.", "zero_point_term_to_add_eV": {"r²SCAN+rVV10": -0.01}}, {"quantity": "largest rise", "definition": "Each method's own largest rise from one state to a later one, between the reactants and the products, among the states that it calculated. In r²SCAN+rVV10 it's from the path's start to the saddle.", "eV": {"r²SCAN+rVV10": 0.16, "HSE06-D3(BJ)": 0.16, "rev-vdW-DF2": 0.26, "RPBE": 0.33, "ωB97M-V on a cluster": 0.29}, "agreement": "The slab's 3 methods with dispersion span 0.10 eV, or 62% of r²SCAN+rVV10's value.", "zero_point_term_to_add_eV": {"r²SCAN+rVV10": -0.01}}, {"quantity": "adsorption energy", "definition": "The energy of the path's start less that of the reactants apart. It's negative where the gas binds, before it reacts. Only places near the reacting sites were searched.", "eV": {"r²SCAN+rVV10": -0.47, "HSE06-D3(BJ)": -0.62, "rev-vdW-DF2": -0.43, "RPBE": 0.04, "ωB97M-V on a cluster": -0.59}, "agreement": "The slab's 3 methods with dispersion agree on the sign, and span 0.19 eV, or 40% of r²SCAN+rVV10's value. RPBE, without dispersion, has the opposite sign to r²SCAN+rVV10.", "zero_point_term_to_add_eV": {"r²SCAN+rVV10": 0.01}}, {"quantity": "reaction energy", "definition": "The energy of the path's end less that of the reactants apart. It's negative where the step releases energy. The product is the minimum in which this path ends, and may not be the lowest.", "eV": {"r²SCAN+rVV10": -1.77, "HSE06-D3(BJ)": -1.99, "rev-vdW-DF2": -1.46, "RPBE": -0.9, "ωB97M-V on a cluster": -1.88}, "agreement": "The slab's 3 methods with dispersion agree on the sign, and span 0.53 eV, or 30% of r²SCAN+rVV10's value. RPBE, without dispersion, has the same sign as r²SCAN+rVV10.", "zero_point_term_to_add_eV": {"r²SCAN+rVV10": 0.01}}, {"quantity": "reaction energy to the lowest product found", "definition": "The same equation's energy, to the lowest product of a separate search over sites and conformers, which a learned potential proposed and DFT relaxed. No path to that product was calculated. This case's series take this value. Its route or site, before it relaxed: SiH₂Br goes to a surface Ge atom and Br to the other. In it Ge11 is bonded to Br160, Ge27, Ge23 and Ge12; Ge12 is bonded to Si159, Ge24, Ge28 and Ge11; Si159 is bonded to H163, H162, Br161 and Ge12; Br160 is bonded to Ge11. It's the lower of the two in r²SCAN+rVV10, but in RPBE the product of the plain reaction energy lies lower.", "eV": {"r²SCAN+rVV10": -1.92, "HSE06-D3(BJ)": -2.16, "rev-vdW-DF2": -1.57, "RPBE": -0.87}, "agreement": "The slab's 3 methods with dispersion agree on the sign, and span 0.59 eV, or 31% of r²SCAN+rVV10's value. RPBE, without dispersion, has the same sign as r²SCAN+rVV10."}], "rate_constants": {"about": "log₁₀ of rates in s⁻¹ over one saddle at one site, by harmonic transition-state theory. Each takes its method's energies, and r²SCAN+rVV10's quantum vibrations of the atoms that the zero-point terms cover, with those under 50 cm⁻¹ raised to that. The spread is that of the methods with dispersion. It isn't the whole error, since tunnelling, other paths, anharmonic motion and the other atoms' entropy are left out. None is given where a barrier is too low for the theory, or from a molecule that the method binds by under 3kT. They haven't been checked against measurements, and aren't rates of growth or etching.", "tables": [{"of": "From the gas over the saddle. It's for a free site and an ideal gas at 1 Torr, and holds while adsorbed molecules mostly desorb again. None is given where they would mostly fill the site.", "rates": [{"celsius": 300, "log10_per_second": {"r²SCAN+rVV10": 2.6, "HSE06-D3(BJ)": 3.8, "rev-vdW-DF2": 1.3, "RPBE": -3.2, "ωB97M-V on a cluster": 2.4}, "spread_in_decades": 2.5}, {"celsius": 400, "log10_per_second": {"r²SCAN+rVV10": 2.3, "HSE06-D3(BJ)": 3.3, "rev-vdW-DF2": 1.2, "RPBE": -2.6, "ωB97M-V on a cluster": 2.2}, "spread_in_decades": 2.1}, {"celsius": 500, "log10_per_second": {"r²SCAN+rVV10": 2.1, "HSE06-D3(BJ)": 3.0, "rev-vdW-DF2": 1.2, "RPBE": -2.2, "ωB97M-V on a cluster": 2.0}, "spread_in_decades": 1.8}]}, {"of": "From the path's start over the saddle. The molecule can desorb instead, so this doesn't rank gases by how readily they react.", "rates": [{"celsius": 300, "log10_per_second": {"r²SCAN+rVV10": 10.5, "HSE06-D3(BJ)": 10.4, "rev-vdW-DF2": 9.6, "RPBE": null, "ωB97M-V on a cluster": 9.3}, "spread_in_decades": 1.2}, {"celsius": 400, "log10_per_second": {"r²SCAN+rVV10": 10.6, "HSE06-D3(BJ)": 10.6, "rev-vdW-DF2": 9.9, "RPBE": null, "ωB97M-V on a cluster": 9.6}, "spread_in_decades": 1.0}, {"celsius": 500, "log10_per_second": {"r²SCAN+rVV10": 10.8, "HSE06-D3(BJ)": 10.8, "rev-vdW-DF2": 10.1, "RPBE": null, "ωB97M-V on a cluster": 9.9}, "spread_in_decades": 0.9}]}, {"of": "Backwards from the path's end over the saddle.", "rates": [{"celsius": 300, "log10_per_second": {"r²SCAN+rVV10": -0.6, "HSE06-D3(BJ)": -1.2, "rev-vdW-DF2": 0.9, "RPBE": 1.4, "ωB97M-V on a cluster": -1.7}, "spread_in_decades": 2.6}, {"celsius": 400, "log10_per_second": {"r²SCAN+rVV10": 1.3, "HSE06-D3(BJ)": 0.8, "rev-vdW-DF2": 2.6, "RPBE": 3.0, "ωB97M-V on a cluster": 0.4}, "spread_in_decades": 2.2}, {"celsius": 500, "log10_per_second": {"r²SCAN+rVV10": 2.7, "HSE06-D3(BJ)": 2.2, "rev-vdW-DF2": 3.8, "RPBE": 4.2, "ωB97M-V on a cluster": 1.9}, "spread_in_decades": 1.9}]}]}, "states": {"about": "All of these are r²SCAN+rVV10's, unless a key names another method. An atom's number is its place in the cell, and a bonded neighbour is any atom within about 1.3 times the sum of the covalent radii, which at a saddle can be a mere contact. Energies count from the surface before the step, with any arriving gas far away. An imaginary wavenumber is from DFT's curvature along a direction that the optimiser's model gave, so its size is a lower limit. Stiff vibrations are the harmonic ones above 1300 cm⁻¹, of the atoms around the reacting bonds alone. Bader's charges are left out where their basins were doubtful, and on a slab with covalent bonds between like atoms, where their signs can mislead. Löwdin's are on another scale, and are too positive by the electrons that their orbitals miss, as their mean shows. A slab's gap and edges are those of the whole thin slab at its k-points, surface states and underside included, so they aren't the material's own. Those points omit Γ, so they can overstate even the slab's gap, and serve only to compare states. Where a molecule has no bound empty level, its LUMO is a state of its box. The dipole is the whole cell's, and is positive where its positive end is on top.", "in_order": [{"state": "the surface before the step", "is": "a minimum", "bonded_neighbours_Å": {"Ge11": "Ge23 2.43, Ge27 2.44, Ge12 2.50", "Ge12": "Ge11 2.50, Ge28 2.52, Ge24 2.52"}, "loewdin_charges_e": {"Ge11": 0.21, "Ge12": -0.1, "mean of all atoms": 0.03}, "gap_eV": {"r²SCAN+rVV10": 1.12, "HSE06-D3(BJ)": 1.5}, "band_edges_from_the_vacuum_eV": {"r²SCAN+rVV10": {"highest_filled": -5.08, "lowest_empty": -3.97}, "HSE06-D3(BJ)": {"highest_filled": -5.24, "lowest_empty": -3.74}}, "dipole_e_Å": 0.15}, {"state": "the arriving gas", "is": "a molecule of SiH₂Br₂", "lengths_Å": {"Si159–Br160": 2.2}, "stiff_vibrations_per_cm": [2257, 2273], "bonded_neighbours_Å": {"Si159": "H162 1.47, H163 1.47, Br160 2.20, Br161 2.20", "Br160": "Si159 2.20"}, "loewdin_charges_e": {"Si159": 0.82, "Br160": -0.19, "mean of all atoms": 0.06}, "homo_lumo_gap_eV": {"r²SCAN+rVV10": 6.38, "HSE06-D3(BJ)": 7.02}}, {"state": "the path's start", "is": "a minimum", "energy_eV": -0.47, "lengths_Å": {"Si159–Ge11": 3.66, "Br160–Ge12": 2.86, "Si159–Br160": 2.26}, "stiff_vibrations_per_cm": [2271, 2304], "bonded_neighbours_Å": {"Ge11": "Ge27 2.52, Ge23 2.52, Ge12 2.55", "Ge12": "Ge28 2.45, Ge24 2.45, Ge11 2.55, Br160 2.86", "Si159": "H163 1.47, H162 1.47, Br161 2.20, Br160 2.26", "Br160": "Si159 2.26, Ge12 2.86"}, "loewdin_charges_e": {"Ge11": -0.16, "Ge12": 0.18, "Si159": 0.8, "Br160": -0.07, "mean of all atoms": 0.03}, "gap_eV": {"r²SCAN+rVV10": 1.55, "HSE06-D3(BJ)": 1.93}, "dipole_e_Å": 0.39}, {"state": "the saddle", "is": "a saddle", "energy_eV": -0.32, "lengths_Å": {"Si159–Ge11": 2.83, "Br160–Ge12": 2.62, "Si159–Br160": 2.36}, "angles_deg": {"Br160–Si159–Ge11": 84, "Si159–Br160–Ge12": 99}, "imaginary_wavenumber_per_cm": 46, "stiff_vibrations_per_cm": [2229, 2284], "bonded_neighbours_Å": {"Ge11": "Ge27 2.48, Ge23 2.48, Ge12 2.49, Si159 2.83", "Ge12": "Ge24 2.44, Ge28 2.44, Ge11 2.49, Br160 2.62", "Si159": "H163 1.47, H162 1.47, Br161 2.29, Br160 2.36, Ge11 2.83", "Br160": "Si159 2.36, Ge12 2.62"}, "loewdin_charges_e": {"Ge11": -0.13, "Ge12": 0.18, "Si159": 0.71, "Br160": -0.02, "mean of all atoms": 0.03}, "gap_eV": {"r²SCAN+rVV10": 1.75, "HSE06-D3(BJ)": 2.14}, "dipole_e_Å": -0.16}, {"state": "the path's end", "is": "a minimum", "energy_eV": -1.77, "lengths_Å": {"Si159–Ge11": 2.38, "Br160–Ge12": 2.34, "Si159–Br160": 4.77}, "stiff_vibrations_per_cm": [2191, 2206], "bonded_neighbours_Å": {"Ge11": "Si159 2.38, Ge27 2.46, Ge23 2.46, Ge12 2.53", "Ge12": "Br160 2.34, Ge28 2.45, Ge24 2.45, Ge11 2.53", "Si159": "H162 1.48, H163 1.49, Br161 2.22, Ge11 2.38", "Br160": "Ge12 2.34"}, "loewdin_charges_e": {"Ge11": -0.06, "Ge12": 0.25, "Si159": 0.58, "Br160": -0.22, "mean of all atoms": 0.03}, "gap_eV": {"r²SCAN+rVV10": 1.77, "HSE06-D3(BJ)": 2.16}, "dipole_e_Å": -0.14}]}, "structures": {"about": "Positions in Å of the reacting groups and the atoms that hold them, with the vacuum along +z. The slab is periodic in its plane, so two bonded atoms may be printed a cell apart. The minima and saddles are r²SCAN+rVV10's.", "the path's start": "Ge11 8.52 8.00 15.74; Ge12 10.97 8.00 15.03; Ge23 8.12 6.10 14.13; Ge24 11.90 5.96 14.05; Ge27 8.12 9.90 14.13; Ge28 11.89 10.04 14.04; Si159 10.48 8.00 18.83; Br160 12.33 8.02 17.54; Br161 11.17 7.96 20.93; H162 9.76 9.25 18.57; H163 9.76 6.76 18.53", "the saddle": "Ge11 8.62 8.00 15.58; Ge12 11.06 8.00 15.05; Ge23 8.10 6.06 14.11; Ge24 11.91 5.94 14.05; Ge27 8.10 9.94 14.11; Ge28 11.91 10.06 14.05; Si159 9.20 7.99 18.35; Br160 11.45 7.99 17.64; Br161 9.81 7.97 20.55; H162 8.54 9.31 18.30; H163 8.52 6.69 18.29", "the path's end": "Ge11 8.72 8.00 15.36; Ge12 11.24 8.00 15.28; Ge23 8.12 6.00 14.06; Ge24 11.88 5.97 14.05; Ge27 8.12 10.00 14.05; Ge28 11.88 10.03 14.05; Si159 7.49 8.01 17.40; Br160 12.26 8.00 17.39; Br161 8.73 8.02 19.24; H162 6.63 9.21 17.42; H163 6.63 6.80 17.43"}, "notes_on_the_results": {"doubts": ["One of the potential's lowest adsorbed complexes reacted as DFT relaxed it, by this step or another, so there may be a way with no barrier, or a deeper well before the saddle."]}, "run_times": ["relaxations with the learned potential PET-MAD and D3(BJ) (158 atoms): 27 s on 8 vCPUs (Intel Xeon).", "search for the step's paths with the learned potential PET-MAD and D3(BJ) (163 atoms): 2,564 s on 16 vCPUs (AMD EPYC).", "r²SCAN+rVV10 relaxation in our DFT code, with the learned potential PET-MAD choosing the steps, 6 runs (158 to 163 atoms): 108 to 726 s each on 16 vCPUs (AMD EPYC, Intel Xeon).", "r²SCAN+rVV10 single point in our DFT code, with a search for lower electronic states, 9 runs (158 to 163 atoms): 268 to 1,001 s each on 16 vCPUs (AMD EPYC, AMD EPYC 9755, Intel Xeon, Intel Xeon Platinum 8488C).", "r²SCAN+rVV10 relaxation of a molecule in our DFT code, with the learned potential PET-MAD choosing the steps (5 atoms): 19 s on 8 vCPUs (AMD EPYC).", "r²SCAN+rVV10 single point of a molecule in our DFT code, with a search for lower electronic states (5 atoms): 18 s on 8 vCPUs (AMD EPYC).", "r²SCAN+rVV10 search for saddles and their ends in our DFT code, with the learned potential PET-MAD choosing the steps (163 atoms): 4,054 s on 16 vCPUs (AMD EPYC).", "search for the lowest product with the learned potential PET-MAD and D3(BJ) (163 atoms): 318 s on 16 vCPUs (AMD EPYC).", "rev-vdW-DF2 single point in our DFT code, with a search for lower electronic states, 2 runs (158 to 163 atoms): 143 to 214 s each on 16 vCPUs (AMD EPYC).", "RPBE single point in our DFT code, with a search for lower electronic states, 2 runs (158 to 163 atoms): 138 to 696 s each on 16 vCPUs (AMD EPYC, Intel Xeon).", "HSE06-D3(BJ) single point in our DFT code, with a search for lower electronic states (163 atoms): 43 s on one H100.", "ωB97M-V single point in our DFT code, with a search for lower electronic states (163 atoms): 130 s on one H100.", "rev-vdW-DF2 single point of a molecule in our DFT code, with a search for lower electronic states (5 atoms): 23 s on 8 vCPUs (Intel Xeon).", "RPBE single point of a molecule in our DFT code, with a search for lower electronic states (5 atoms): 11 s on 8 vCPUs (Intel Xeon).", "HSE06-D3(BJ) single point of a molecule in our DFT code, with a search for lower electronic states (5 atoms): 27 s on 8 vCPUs (Intel Xeon).", "HSE06-D3(BJ) single point in our DFT code, with a search for lower electronic states (158 atoms): 40 s on one H200.", "rev-vdW-DF2 single points on 3 structures in our DFT code, with a search for lower electronic states (163 atoms): 807 s on 16 vCPUs (Intel Xeon).", "RPBE single points on 3 structures in our DFT code, with a search for lower electronic states (163 atoms): 526 s on 16 vCPUs (AMD EPYC).", "HSE06-D3(BJ) single points on 3 structures in our DFT code, with a search for lower electronic states (163 atoms): 122 s on one H100.", "r²SCAN+rVV10 force constants by finite differences in our DFT code, 4 runs (158 to 163 atoms): 803 to 6,750 s each on 16 vCPUs (AMD EPYC, Intel Xeon).", "r²SCAN+rVV10 force constants by finite differences in our DFT code (5 atoms): 123 s on 8 vCPUs (Intel Xeon).", "single points of a molecule or a capped cluster in HSE06-D3(BJ), ωB97M-V, r²SCAN+rVV10, in a triple-zeta basis, in our DFT code, 2 runs (5 to 21 atoms): 6 to 26 s each on 8 vCPUs (AMD EPYC, Intel Xeon).", "single points of a molecule or a capped cluster in HSE06-D3(BJ), ωB97M-V, r²SCAN+rVV10, in a triple-zeta basis, in our DFT code, 3 runs (26 atoms): 31 to 54 s each on 16 vCPUs (AMD EPYC, Intel Xeon)."]}